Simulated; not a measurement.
{"formula": "K3Nb2AsSe11", "space_group": "Cc", "property": "relaxed structure and ground state", "method": {"name": "B3LYP", "program": "dft", "in_general": "The crystal is relaxed with density functional theory in a plane-wave PAW code, using B3LYP, a hybrid functional that was fitted to molecules, with a fifth of exact exchange, with spin. DFT starts from a learned potential's guess (PET-MAD or PET-OMat) where that lies near the starting structure, and from the starting structure too where the guess goes far. A few collinear magnetic orders are tried wherever a moment survives, and the relaxation keeps the starting symmetry unless such an order lowers it. All this is at 0 K, for perfectly ordered crystals, without zero-point energy, spin–orbit coupling, a Hubbard U or long-range dispersion forces. Here r²SCAN relaxes each crystal first and searches its magnetic orders. B3LYP then relaxes it again on a coarser k-mesh, and its energy is corrected to the usual mesh by the change that r²SCAN shows between the two. In HSE06, where we tested it, that leaves an error of about 2 meV per atom in an insulator, and up to 20 in a metal. Where both functionals give a crystal no moments and a gap of over 0.15 eV, and r²SCAN shows that the coarser mesh displaces its structure, that is corrected in the same way."}, "values": {"volume_Å3_per_atom": 32.39, "density_g_per_cm3": 3.76, "formation_energy_eV_per_atom": -0.85, "band_gap_eV": 2.45, "least_direct_gap_eV": 2.49, "magnetic_order": "none"}, "structure": {"cell": {"a": 15.544, "b": 13.815, "c": 10.395, "beta": 99.35}, "sites": [["K", "4a", 0, 0.0713, 0], ["K", "4a", 0.1265, 0.4095, 0.7564], ["K", "4a", 0.2492, 0.0645, 0.6437], ["Nb", "4a", 0.202, 0.2271, 0.2754], ["Nb", "4a", 0.3961, 0.2911, 0.1011], ["As", "4a", 0.4647, 0.1431, 0.8394], ["Se", "4a", 0.0407, 0.1658, 0.6844], ["Se", "4a", 0.0999, 0.2957, 0.0724], ["Se", "4a", 0.1212, 0.3533, 0.4151], ["Se", "4a", 0.1359, 0.0822, 0.3297], ["Se", "4a", 0.2167, 0.1962, 0.0286], ["Se", "4a", 0.3108, 0.4494, 0.0245], ["Se", "4a", 0.3106, 0.4023, 0.2422], ["Se", "4a", 0.3234, 0.2558, 0.4813], ["Se", "4a", 0.3695, 0.1688, 0.3078], ["Se", "4a", 0.4042, 0.3014, 0.8488], ["Se", "4a", 0.4176, 0.1004, 0.0453]], "relaxed_in": "B3LYP", "starting_structure": "a measured one from the Crystallography Open Database", "before_relaxation": {"space_group": "Cc", "cell": {"a": 14.944, "b": 12.916, "c": 9.945, "beta": 100.48}, "sites": [["K", "4a", 0, 0.0692, 0], ["K", "4a", 0.1208, 0.4221, 0.7505], ["K", "4a", 0.2489, 0.078, 0.6702], ["Nb", "4a", 0.2021, 0.2239, 0.2709], ["Nb", "4a", 0.3884, 0.2899, 0.0876], ["As", "4a", 0.4673, 0.15, 0.8173], ["Se", "4a", 0.0402, 0.171, 0.6713], ["Se", "4a", 0.091, 0.3084, 0.0701], ["Se", "4a", 0.1225, 0.3463, 0.427], ["Se", "4a", 0.1291, 0.0753, 0.3299], ["Se", "4a", 0.2063, 0.2005, 0.0109], ["Se", "4a", 0.3021, 0.4624, 0.0239], ["Se", "4a", 0.3104, 0.4042, 0.2477], ["Se", "4a", 0.3349, 0.2446, 0.4818], ["Se", "4a", 0.3718, 0.1534, 0.2936], ["Se", "4a", 0.3966, 0.3143, 0.8261], ["Se", "4a", 0.4023, 0.0913, 0.0114]]}}, "measured": ["Measured at an unlisted temperature: a = 14.944 Å, b = 12.916 Å, c = 9.945 Å and β = 100.48° (Do and Kanatzidis, Journal of Alloys and Compounds 381, 41, 2004; COD 1536467). The relaxed volume is 16.7% larger. In the measured cell, the relaxed fractional coordinates put the farthest atom 0.36 Å from its measured place. One K atom's nearest As in the measured crystal lies at 3.86 Å, and in the relaxed one those two lie 4.26 Å apart. Either the calculation or the measurement may be at fault, since published coordinates are often much less sure than the cell."], "notes_on_the_results": {"notes": ["Relaxed K₃Nb₂AsSe₁₁: space group Cc, 34 atoms in the primitive cell, 32.39 Å³ per atom, 3.76 g/cm³", "Neighbours: K1 has 9 Se at 3.43 to 3.80 Å [1 more Se at 4.22 Å]. K2 has 9 Se at 3.61 to 4.26 Å [3 more Se at 4.48 to 4.52 Å]. K3 has 7 Se at 3.44 to 3.97 Å and 1 As at 3.78 Å [3 more Se at 4.40 to 4.50 Å]. Nb1 has 7 Se at 2.36 to 3.00 Å [distorted NbSe₇ pentagonal bipyramid]. Nb2 has 7 Se at 2.35 to 3.06 Å [distorted NbSe₇ pentagonal bipyramid]. As has 3 Se (1 at 2.39, 1 at 2.43 and 1 at 2.44 Å) and 1 K at 3.78 Å. Se1 and Se4 have 1 Nb at 2.35 to 2.36 Å and 4 K at 3.46 to 3.80 Å. Se2, Se6 and Se8 have 1 Se at 2.35 to 2.38 Å, 1 Nb at 2.60 to 2.64 Å (Se–Se–Nb 64 to 65°) and 2 K at 3.43 to 3.73 Å. Se3 and Se11 have 1 As at 2.43 to 2.44 Å, 1 Nb at 2.70 to 2.73 Å (As–Se–Nb 91 to 112°) and 2 K at 3.61 to 3.74 Å. Se5 has 1 Se at 2.38 Å, 2 Nb at 2.65 and 3.06 Å and 3 K (1 at 3.75, 1 at 3.80 and 1 at 4.17 Å). Se7 has 1 Se at 2.35 Å, 2 Nb at 2.63 and 3.00 Å and 2 K at 3.66 and 3.89 Å. Se9 has 1 Se at 2.37 Å, 2 Nb at 2.69 and 2.82 Å and 2 K at 3.97 and 4.26 Å. Se10 has 1 As at 2.39 Å and 1 Nb at 2.65 Å (As–Se–Nb 94°). The shortest Nb–Nb distance is 3.87 Å.", "Formation energy: −0.850 eV per atom, from bcc K (space group Im-3m), bcc Nb (space group Im-3m), grey As (space group R-3m) and trigonal Se (space group P3_121).", "Magnetism: no moments.", "r²SCAN had relaxed the crystal to 28.91 Å³ per atom.", "Band gap (B3LYP): 2.45 eV, indirect, from the zone-boundary point k = (1, 0, 0) to a point near k = (0.89, 0.02, −0.54). At their nearest, the two edges' k-points lie 0.28 Å⁻¹ apart. The least direct gap is 2.49 eV, at a point near k = (0.25, 0.75, −0.39). On this structure r²SCAN's gap is 1.52 eV, and its least direct gap is 1.56 eV. Here k is in the reciprocal axes of the conventional cell."]}, "run_times": {"this_calculation": ["The learned potential PET-MAD, first guess at the structure, which DFT may not use (34 atoms): 11 s on 4 vCPUs (AMD EPYC).", "r²SCAN single point, 3 runs (34 atoms): from 29 s (12 k-points, spin-polarised) to 61 s (45 k-points) on 16 vCPUs, summing to 2.5 min.", "r²SCAN single point (34 atoms, 9 k-points): 21 s on 4 vCPUs (AMD EPYC).", "r²SCAN relaxation (34 atoms, 12 k-points, 8 steps): 42 s on 16 vCPUs (AMD EPYC).", "B3LYP relaxation (34 atoms, 9 k-points, 11 steps): 5.2 min on 32 vCPUs (Intel Xeon).", "r²SCAN single point with band energies, 3 runs (34 atoms, 12 k-points): from 57 s (bands at 36 k-points) to 98 s (bands at 29 k-points) on 16 vCPUs, summing to 3.5 min.", "B3LYP single point with band energies (34 atoms, 9 k-points, bands at 4 k-points): 2.9 min on 32 vCPUs (Intel Xeon).", "Together these used 6.2 vCPU-hours."]}}